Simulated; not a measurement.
{"formula": "PbZn(SeO4)2", "space_group": "R-3", "property": "effective masses", "method": {"name": "r²SCAN without spin–orbit coupling or phonons, as the bare bands' conductivity masses, averaged over each edge's carriers at 300 K", "program": "The DFT code and BoltzTraP2 26.3.1"}, "notes": ["A carrier's mass is the harmonic mean over directions.", "The distance to the next band is the least at one k-point, among the states within 0.1 eV of the edge.", "Spin–orbit coupling on its heavy atoms can change the masses markedly.", "Coordinates of k are in the reciprocal axes of the conventional cell.", "The remaining notes are on the crystal's structure and ground state.", "The gap in r²SCAN is typically 20 to 30% too narrow, by our tests.", "With spin–orbit coupling a gap in r²SCAN is usually too narrow, so it needn't be nearer the real one than the gap without."], "caution": "Some of these results are doubtful; see the notes after them.", "values": {"electron_mass_mₑ": 0.64, "electron_masses_by_direction_mₑ": {"in the ab plane": 0.55, "along c": 0.94}, "electron_density_of_states_mass_mₑ": 0.64, "effective_density_of_conduction_states_at_300_K_per_cm3": 1.3e+19, "conduction_bottom_at": "zone-boundary point k = (0, 0, 1.5)", "distance_to_the_next_conduction_band_eV": 1.25, "hole_mass_mₑ": 5.0, "hole_masses_by_direction_mₑ": {"in the ab plane": 5.7, "along c": 4.0}, "hole_density_of_states_mass_mₑ": 15, "effective_density_of_valence_states_at_300_K_per_cm3": 1.4e+21, "valence_top_at": "near k = (0.33, −0.05, 1)", "distance_to_the_next_valence_band_eV": 0.0}, "structure": {"cell": {"a": 4.966, "c": 21.829}, "sites": [["Pb", "3a", 0, 0, 0], ["Zn", "3b", 0, 0, 0.5], ["Se", "6c", 0, 0, 0.2449], ["O", "6c", 0, 0, 0.3207], ["O", "18f", 0.003, 0.3203, 0.2238]], "relaxed_in": "r²SCAN", "starting_structure": "a calculated one from the Alexandria database"}, "ground_state": {"method": "r²SCAN", "program": "dft", "energy_above_hull_meV_per_atom": 40, "magnetic_order": "none"}, "notes_on_the_results": {"on_the_method": {"known_error": "We have no test on bands as narrow as its holes', whose masses depend strongly on the functional, and whose real carriers often hop as small polarons."}}, "run_times": {"this_property": ["r²SCAN single point with band energies, 2 runs (12 atoms, 81 k-points): 9 s (bands at 1 k-point) and 14 s (bands at 58 k-points) on 4 vCPUs (Intel Xeon).", "r²SCAN single point with band energies, 4 runs (12 atoms, 81 k-points): from 14 s (bands at 270 k-points) to 25 s (bands at 320 k-points) on 16 vCPUs (Intel Xeon), summing to 73 s.", "BoltzTraP2, band interpolation and Boltzmann transport (12 atoms, 6 bands, 589 irreducible k-points): 8 s on 4 vCPUs (AMD EPYC).", "Together these used 22 vCPU-minutes."]}}